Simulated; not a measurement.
{"formula": "LiGd(CO3)2", "space_group": "C2/c", "property": "electric field gradients and quadrupole couplings", "method": {"name": "r²SCAN", "program": "dft", "known_error": "In our tests on 74 crystals, none a known magnet or with a U, 83 quadrupole couplings lay typically 10% from the measured ones, but small ones can be far off, and in four salts with nearly degenerate d orbitals Fe's Mössbauer splittings were mostly 1.6 to 3 times too large."}, "notes": ["The gradients are for atoms at rest. Vzz is the tensor's principal value of largest size. A coupling is the size of eQVzz/h, for the isotope's tabulated quadrupole moment Q (Stone, IAEA, INDC(NDS)-0833, 2021). A site's number counts its element's sites in the structure's order.", "Spin–orbit coupling is left out, which can move the gradients at and beside Gd. In our tests it moved some heavy elements' by next to nothing, and Bi's in Bi₂Se₃ by over half.", "The gradient at Gd is less sure than the known error says: in our tests on three metals, Gd's was 0.4 to 1.6 times the measured one.", "The gradients are those of the magnetic state, whose order, uneven filling of the orbitals or slight distortion can give a site a gradient or an asymmetry that the structure's symmetry forbids. Where it makes a site's atoms differ, the largest is given. An NQR line leaves out the hyperfine field of that order, which would split it.", "The remaining notes are on the crystal's structure and ground state.", "The gap in r²SCAN is typically 20 to 30% too narrow, by our tests.", "r²SCAN can choose the wrong magnetic order, or give one to a crystal that really has none."], "caution": "Some of these results are doubtful; see the notes after them.", "values": {"sites": {"Li": {"Vzz_1e21_V_per_m2": -0.139, "asymmetry": 0.34, "Vzz_axis": "at 25° to its shortest bond (to O)", "isotope": "7Li", "quadrupole_coupling_size_MHz": 0.135, "highest_NQR_line_MHz": 0.069}, "Gd": {"Vzz_1e21_V_per_m2": 7.65, "asymmetry": 0.9, "isotope": "155Gd", "quadrupole_coupling_size_MHz": 235, "highest_NQR_line_MHz": 133}, "C": {"Vzz_1e21_V_per_m2": 3.07, "asymmetry": 0.04}, "O1": {"Vzz_1e21_V_per_m2": 12.5, "asymmetry": 0.99, "isotope": "17O", "quadrupole_coupling_size_MHz": 7.74, "highest_NQR_line_MHz": 2.05}, "O2": {"Vzz_1e21_V_per_m2": 11.8, "asymmetry": 0.74, "isotope": "17O", "quadrupole_coupling_size_MHz": 7.33, "highest_NQR_line_MHz": 2.03}, "O3": {"Vzz_1e21_V_per_m2": 11.6, "asymmetry": 0.74, "isotope": "17O", "quadrupole_coupling_size_MHz": 7.2, "highest_NQR_line_MHz": 1.99}}}, "structure": {"cell": {"a": 9.823, "b": 7.668, "c": 6.73, "beta": 124.21}, "sites": [["Li", "4e", 0, 0.2463, 0.25], ["Gd", "4e", 0, 0.8049, 0.25], ["C", "8f", 0.2297, 0.4476, 0.6298], ["O", "8f", 0.1192, 0.3317, 0.5616], ["O", "8f", 0.1196, 0.0779, 0.1908], ["O", "8f", 0.2004, 0.4067, 0.0203]], "relaxed_in": "r²SCAN", "starting_structure": "a guess, made by putting other elements into another crystal's structure, and relaxing or resizing it with learned potentials"}, "ground_state": {"method": "r²SCAN", "program": "dft", "energy_above_hull_meV_per_atom": 0, "magnetic_order": "ferromagnetic", "kind_of_order_is_decided_in_this_method": false}, "notes_on_the_results": {"notes": ["Where the asymmetry is near 1, Vzz's sign and axis say little.", "The remaining notes are on the crystal's structure and ground state.", "The magnetic order is undecided, since the lowest states are too close to rank with confidence.", "The gap depends on the order: in r²SCAN and on the same k-points, another state, with opposed spins and no net moment, has a gap that is 0.10 eV wider."]}, "run_times": {"this_property": ["r²SCAN single point with electric field gradients (20 atoms, 192 k-points, spin-polarised): 43 s on 16 vCPUs (Intel Xeon)."]}}